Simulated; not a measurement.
{"material": "amorphous Sb₁₃As₆Ge₆Se₇₅", "nominal_atomic_percent": {"As": 6.0, "Ge": 6.0, "Sb": 13.0, "Se": 75.0}, "how_its_cells_were_made": "A learned potential (a NEP) cooled 6 melts of about 100 atoms (starting temperature 1200 K) at 0.7 K/ps, under 0.3 GPa, and another, PET-MAD, annealed them. VASP, in r²SCAN+rVV10 without spin, then relaxed each glass's atoms and volume at 0 K. The melts were cooled under a load, which was chosen to bring six trial glasses near their measured densities. So fast a quench leaves more disorder than a real glass has, and the composition may really crystallise or unmix.", "cell": "Number 4 of 6. One cell's values scatter about the glass's.", "atoms_in_the_cell": {"As": 6, "Ge": 6, "Sb": 14, "Se": 77}, "structure": {"method": "A learned potential's quench, last relaxed in r²SCAN+rVV10 by our DFT code.", "cubic_cell_side_angstrom": 14.676, "positions_angstrom": {"As": [[9.35, 10.7, 3.23], [14.41, 12.38, 0.63], [2.33, 10.44, 9.22], [0.58, 5.0, 1.66], [9.32, 14.29, 5.77], [6.42, 3.02, 5.4]], "Ge": [[3.59, 12.67, 12.89], [4.22, 14.04, 9.69], [12.85, 13.49, 8.88], [10.66, 14.13, 11.84], [11.09, 7.42, 8.44], [3.25, 7.26, 7.67]], "Sb": [[2.96, 10.39, 1.38], [6.57, 9.27, 6.81], [6.13, 12.8, 6.17], [1.77, 3.97, 7.1], [4.92, 14.63, 0.85], [9.54, 7.49, 1.68], [1.12, 0.06, 7.73], [9.6, 3.42, 7.0], [7.87, 12.99, 13.33], [4.11, 2.99, 10.08], [10.4, 4.34, 14.48], [4.29, 6.59, 1.14], [6.68, 5.5, 11.91], [10.27, 7.24, 5.25]], "Se": [[6.02, 1.02, 3.85], [12.98, 1.72, 2.69], [0.01, 12.37, 7.93], [4.87, 11.68, 0.01], [7.27, 1.77, 7.16], [1.4, 11.84, 12.53], [3.87, 13.15, 7.54], [2.04, 0.15, 10.16], [4.97, 10.64, 5.29], [0.09, 4.62, 4.02], [13.03, 5.35, 11.99], [10.86, 12.47, 8.09], [9.21, 4.67, 11.55], [12.51, 12.78, 11.16], [11.19, 1.72, 11.28], [9.04, 14.38, 3.35], [7.11, 6.35, 14.66], [1.92, 3.03, 1.01], [0.58, 8.93, 8.52], [3.17, 12.43, 2.99], [10.27, 13.64, 14.13], [5.15, 3.37, 13.2], [12.89, 10.83, 14.2], [11.58, 8.63, 10.42], [8.51, 9.89, 1.13], [7.04, 0.67, 14.31], [3.82, 2.5, 7.52], [11.96, 4.76, 6.29], [14.32, 7.3, 11.83], [1.82, 9.79, 11.5], [4.15, 8.22, 13.77], [11.86, 8.72, 6.61], [8.92, 6.86, 7.77], [8.45, 4.18, 4.75], [13.07, 12.33, 2.62], [0.02, 2.3, 4.22], [9.39, 10.17, 12.71], [7.32, 7.85, 10.83], [13.39, 14.51, 14.63], [4.8, 6.22, 6.23], [7.57, 12.54, 3.2], [1.49, 8.32, 6.46], [10.98, 12.5, 5.75], [4.95, 12.16, 11.02], [5.78, 0.99, 10.29], [7.79, 4.2, 0.52], [13.48, 8.83, 0.55], [0.71, 2.5, 12.76], [11.51, 4.97, 2.11], [0.52, 7.73, 13.96], [3.9, 6.67, 11.96], [11.47, 8.59, 3.0], [2.16, 5.65, 9.05], [8.19, 8.98, 4.61], [7.15, 9.17, 12.71], [12.37, 5.37, 8.54], [13.52, 1.07, 8.65], [3.7, 1.33, 4.01], [14.4, 3.7, 11.02], [9.88, 10.29, 10.45], [11.12, 2.99, 3.39], [10.53, 6.85, 13.99], [14.13, 0.44, 12.48], [6.11, 4.6, 9.56], [3.27, 4.81, 13.33], [14.52, 13.55, 4.0], [4.27, 8.88, 9.08], [2.88, 5.31, 5.13], [7.47, 11.4, 7.94], [4.0, 2.63, 2.03], [1.86, 6.92, 2.21], [1.53, 12.07, 4.65], [4.78, 8.86, 2.41], [9.02, 2.51, 10.64], [3.2, 0.22, 13.54], [8.56, 13.61, 10.88], [10.93, 1.33, 6.04]]}}, "density": {"method": "The volume that VASP's r²SCAN+rVV10 gave after the learned potential's quench.", "known_error": "It was about 4% under the measured density in 32 chalcogenide glasses and films.", "g_per_cm3": 4.56}, "thermal_conductivity": {"method": "Calculated by the harmonic theory of Allen and Feldman, in r²SCAN+rVV10 without spin, by our plane-wave PAW DFT code. That relaxed the cell's atoms again at its volume, to 0.003 eV/Å, and found its force constants by perturbation theory, at 300 eV and Γ. They were interpolated to 4×4×4 wavevectors. The long-ranged forces of the Born charges are left out in this cell, where the filled and empty levels at that k-point, which may be a defect's, lie within 0.5 eV, and the levels there are smeared by 0.05 eV. A mode's diffusivity sums its couplings to the others by the heat flux, and we gave that sum's delta function a Gaussian's standard deviation of 0.34 meV, which is four spacings of the lower half of the modes. The modes have Bose–Einstein statistics, and the structure is frozen at every temperature. Anharmonicity, the long free paths of sound waves, any electrons' heat and a film's interfaces are left out.", "known_error": "It usually reads low, and it failed its check on changes. For about 35 chalcogenide glasses and films at room temperature, it gave a median of about 0.75 of the measured value, and 0.6 to 1.15 for eight in ten. Most bulk selenides read about 0.7, as did Ge₂Sb₂Te₅, the best-measured film, while one laboratory's films and two Te-rich glasses mostly read high. It followed the changes among bulk Ge–Ga–Se glasses, but among like tellurides it did worse than assuming none. Other temperatures are unchecked, and many such glasses soften or crystallise below 600 K.", "at_300_k_w_per_m_k": 0.136, "along_x_y_and_z_at_300_k_w_per_m_k": [0.118, 0.159, 0.132], "by_temperature_w_per_m_k": {"100 K": 0.126, "150 K": 0.132, "200 K": 0.134, "250 K": 0.135, "300 K": 0.136, "400 K": 0.137, "500 K": 0.137, "600 K": 0.137}}, "run_times": ["r²SCAN+rVV10 relaxation, perturbation theory and Allen–Feldman sums in our DFT code (103 atoms): 3,083 s on 16 vCPUs (AMD EPYC)."]}